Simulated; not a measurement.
{"formula": "DyZrSb", "space_group": "I4/mmm", "property": "electric field gradients and quadrupole couplings", "method": {"name": "r²SCAN+rVV10", "program": "our DFT code", "known_error": "In our tests on 74 crystals, none a known magnet or with a U, 83 quadrupole couplings lay typically 10% from the measured ones, but small ones can be far off, and in four salts with nearly degenerate d orbitals Fe's Mössbauer splittings were mostly 1.6 to 3 times too large."}, "notes": ["The gradients are for atoms at rest. Vzz is the tensor's principal value of largest size. A coupling is the size of eQVzz/h, for the isotope's tabulated quadrupole moment Q (Stone, IAEA, INDC(NDS)-0833, 2021).", "Spin–orbit coupling is left out, which can move the gradients at and beside Sb. In our tests it moved some heavy elements' by next to nothing, and Bi's in Bi₂Se₃ by over half.", "In our tests on five metals of lanthanides with 4f in the core, each relaxed in both codes, our DFT code's and VASP's gradients at atoms other than the lanthanide and Pt differed by up to a quarter, and small ones and their asymmetries by more.", "Any hyperfine field from the 4f moments of Dy is left out.", "The remaining notes are on the crystal's structure and ground state.", "Dy is calculated as trivalent, with its 4f electrons held in the core, so their moment and levels are left out. Its PAW file is pslibrary's, regenerated with an added f projector that was set by agreement with VASP."], "caution": "Some of these results are doubtful; see the notes after them.", "structure": {"cell": {"a": 4.248, "c": 16.565}, "sites": [["Dy", "4e", 0, 0, 0.1769], ["Zr", "4c", 0, 0.5, 0], ["Sb", "4e", 0, 0, 0.3668]], "relaxed_in": "r²SCAN+rVV10", "starting_structure": "a calculated one from the Materials Project"}, "values": {"sites": {"Dy": {"Vzz_1e21_V_per_m2": null}, "Zr": {"Vzz_1e21_V_per_m2": 1.1, "asymmetry": 0.76, "isotope": "91Zr", "quadrupole_coupling_size_MHz": 4.67, "highest_NQR_line_MHz": 1.28}, "Sb": {"Vzz_1e21_V_per_m2": 2.23, "asymmetry": 0.03, "Vzz_axis": "along c (towards a neighbouring Dy)", "isotope": "121Sb", "quadrupole_coupling_size_MHz": 29.3, "highest_NQR_line_MHz": 8.78}}}, "ground_state": {"method": "r²SCAN+rVV10", "program": "our DFT code", "energy_above_hull_meV_per_atom": 0, "magnetic_order_without_4f_moments": "antiferromagnetic", "kind_of_order_is_decided_in_this_method": false}, "notes_on_the_results": {"notes": ["In 10²¹ V/m², Vzz comes out as −6.73 (asymmetry 0.00) at Dy. That isn't given as a value, since the 4f electrons are frozen as a round shell, which leaves out their own gradient.", "By Löwdin's projections, Sb's p orbital along the axis of Vzz holds 1.27 electrons, and the two across it 1.27 each on average. These counts move charge from anions to cations, so they compare only between sites with like neighbours, and to about 0.03 electron. In our tests an imbalance of under 0.2 electron followed the gradient poorly.", "At Zr, a coarser mesh of k-points may change the gradient by up to a quarter, or by 0.04 × 10²¹ V/m² where it is small.", "The gradients are those of the magnetic state, whose order, uneven filling of the orbitals or slight distortion can give a site a gradient or an asymmetry that the structure's symmetry forbids. Where it makes a site's atoms differ, the largest is given. Vzz runs from +0.98 to +1.10 at Zr. An NQR line leaves out the hyperfine field of that order, which would split it.", "The remaining notes are on the crystal's structure and ground state.", "The magnetic order is undecided, since the lowest states are too close to rank with confidence. DFT often gives a metal weak moments, outside its 4f shells, that the real one lacks, so this one's may not be real.", "A further run with spin–orbit coupling ended with markedly other moments than the ground state's, which may or may not be the coupling's doing."]}, "run_times": {"this_property": ["Our DFT code, r²SCAN+rVV10 single point with electric field gradients, 2 runs (12 atoms, spin-polarised): 60 s (288 k-points) and 1.9 min (648 k-points) on 16 vCPUs (AMD EPYC).", "Our DFT code, r²SCAN+rVV10 single point (12 atoms, 288 k-points, spin-polarised): 72 s on 16 vCPUs (AMD EPYC).", "Together these used 65 vCPU-minutes."]}}